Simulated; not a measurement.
{"formula": "Ca2MnIr3Si4", "space_group": "P-4m2", "property": "magnetic ground state among collinear orders", "method": {"name": "r²SCAN", "program": "dft", "known_error": "On metals of V to Ni other than oxides and halides in our tests, it told rightly whether a magnet has a net moment or is an antiferromagnet in 82 of 96, made strong magnets' net moments 14% too large on average, and gave moments to 13 of 22 that have no magnetic order. Its competing phases and elements may have used any of our builds. Put on one zero, their energies agreed within 0.13 meV per atom in nine of ten, but about one magnetic run in fifty ended in another state."}, "notes": ["The moments are spins alone, and a site's is that within a sphere whose radius is about 0.4 of its atom's shortest bond.", "A label such as Ir1 counts that element's sites, in the structure's order.", "The values with spin–orbit coupling rest on a further run, with no atom moved and the spins started along c. All the others leave it out.", "Plain r²SCAN's moments in the antiferromagnetic metals that we tested were about right where the measured ones are large, but 1 to 2 μB too high where those are about 2 μB or less. Plain r²SCAN also gives moments, small or large, to many metals that have no magnetic order."], "caution": "Some of these results are doubtful; see the notes after them.", "values": {"magnetic_order": "antiferromagnetic", "kind_of_order_is_decided_in_this_method": true, "net_moment_μB_per_formula_unit": 0.0, "site_moments_μB": {"Mn": [3.11, -3.11], "Ir1": [0.07, -0.07], "Si3": [0.09, -0.09]}, "with_spin_orbit": {"sizes_of_spin_moments_μB": {"Mn": 3.09}}, "without_it_on_the_same_k_points": {"sizes_of_spin_moments_μB": {"Mn": 3.1}}, "list_of_orders": [{"order": "parallel spins", "energy_meV_per_magnetic_atom": 0}, {"order": "the ground state's order (spins opposed in none of the Mn–Mn pairs at 4.04 Å and all at 10.26 Å)", "energy_meV_per_magnetic_atom": 1.3}, {"order": "spins opposed in 1/4 of the Mn–Mn pairs at 4.04 Å and none at 10.26 Å", "energy_meV_per_magnetic_atom": 12.1}, {"order": "spins opposed in half of the Mn–Mn pairs at 4.04 Å and none at 10.26 Å", "energy_meV_per_magnetic_atom": 18.6}, {"order": "spins opposed in all of the Mn–Mn pairs at 4.04 Å and none at 10.26 Å", "energy_meV_per_magnetic_atom": 181}]}, "structure": {"cell": {"a": 4.045, "c": 10.261}, "sites": [["Ca", "2g", 0, 0.5, 0.2507], ["Mn", "1a", 0, 0, 0], ["Ir", "1b", 0.5, 0.5, 0], ["Ir", "2g", 0, 0.5, 0.6264], ["Si", "1c", 0.5, 0.5, 0.5], ["Si", "1d", 0, 0, 0.5], ["Si", "2g", 0, 0.5, 0.8664]], "relaxed_in": "r²SCAN", "starting_structure": "a calculated one from the Alexandria database"}, "ground_state": {"method": "r²SCAN", "program": "dft", "energy_above_hull_meV_per_atom": 76}, "notes_on_the_results": {"notes": ["By their coarse meshes of k-points, the list's energies can be several meV off.", "Spins are parallel out to 9.04 Å, and opposed in all of the Mn–Mn pairs at 10.26 Å and in all at 11.03 Å. The spins form alternating (001) layers, 10.3 Å apart.", "This is the lowest state found from seven collinear starts. The list's distances and energies, per Mn, are from rougher runs with fewer k-points, on the structure relaxed from parallel spins. With the full k-points, and relaxed only where that promised a gain, this state lies 6.8 meV per Mn below parallel spins. Relaxing this order promised next to no gain, so its structure is the one to which the parallel start relaxed. The list leaves out further states, from +40 up."]}}